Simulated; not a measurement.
{"material": "amorphous Sn₀.₉Si₀.₁O₂ on InGaAs₂", "family": "amorphous insulators on silicon, germanium and other cubic channels", "design": {"channel": "InGaAs2", "host": "Sn", "guest": "Si", "share": 0.1, "nitrogen": 0}, "what": "one periodic stack of amorphous Sn₀.₉Si₀.₁O₂ and InGaAs₂(001), with two interfaces", "formula": "Ga24In24Sn45As40O112Si5", "method": "A stack is periodic, with two abrupt interfaces on InGaAs₂(001), and has no native oxide, interlayer, hydrogen or fixed charge. Both of the channel's faces end in Ga and In. The insulator has just enough extra anions to take the electrons of the faces' cut bonds. The channel is an unstrained, ordered cell of eight atoms, and not a random alloy. The insulator was melted and quenched between the faces by the learned potential PET-MAD, with every mass set to 25 u, under restraints that keep the channel whole, its back bonds free of anions, the anions apart and the film unpolarised. Then r²SCAN relaxed it for up to about eight steps at one k-point, with the channel's inner planes held, and lined up the two sides by the potentials at their atoms. The insulator's edges are medians over 6 cells of the glass alone, which PET-MAD quenched and r²SCAN relaxed. They are from PBE0 with 1/ε∞ of exact exchange, in one snapshot of PET-MAD's zero-point and 300 K vibrations. The channel's edges are HSE06's at r²SCAN's lattice, with the valence edge raised as spin–orbit coupling raises r²SCAN's. The code is our DFT code, but for the channel's lattice and spin–orbit shift and the glass's ε∞, which are VASP's.", "check_against_measurements": {"summary": "This method failed its check, against internal photoemission from one group on 12 channels and photoemission from seven groups on silicon. Between channels, a change in the insulator's conduction edge over the channel's valence edge was 0.68 eV off (root mean square), where 0.5 was allowed and predicting no change gives 0.70. A change of insulator was 0.69 eV off for electrons, against 0.64, and 0.87 for holes, against 0.92. Without silica, both were about twice as far off as predicting no change. Against internal photoemission, the conduction edges of insulators other than silica lay 0.5 eV too low on silicon, on average, and 0.5 eV too high on germanium. Barriers for holes were 0.7 eV too high on average, and Al₂O₃'s and HfO₂'s on silicon 0.9 to 2.3 eV too high. Nine of the alloy channels weren't compared, SiGe among them. The channel's gap, which the barrier for electrons subtracts, is unchecked, as are the density, the permittivity and the bonds.", "properties": {}}, "caveats": ["The potential feels no long-range field, and it sets where the ions near the interface end up, and so the interface's dipole. Melting eight pairs again in r²SCAN moved their mean barriers by up to 0.7 eV, and the standard errors leave that out.", "A stack has a gap if r²SCAN gives it over 0.3 eV at its one k-point. The others are averaged in, and the mean is unsound if they are the majority.", "By our own rule, a cell is partly crystallised if its cations' strongest Bragg peak is over half a perfect crystal's. Glassy ones have 0.15 to 0.4 of it, and some lie between.", "The hybrid's gaps of these glasses can miss those of real films by about 2 eV either way. Silica's is 9.9 eV against a measured 8.9 (Afanas'ev and Stesmans, 2000)."], "this_stack": {"electron_barrier_ev": null, "hole_barrier_ev": null, "r2scan_gap_at_one_k_point_ev": 0.125}, "mean_of_all_stacks": {"electron_barrier_ev": null, "hole_barrier_ev": null, "percent_with_a_gap": 10.0}, "partly_crystallised": false, "strongest_bragg_peak_of_the_cations": 0.192, "mean_atom_of_the_channel_faces": {"bonds_to_insulator_anions": 2.562, "bonds_to_insulator_cations": 0.062, "bonds_along_the_face": 0.0, "share_with_under_four_bonds": 0.0}, "largest_force_left_ev_angstrom": 0.102, "quench_ps": 13.8, "structure_from_learned_potential": {"lattice_angstrom": [[11.782, 0.0, 0.0], [0.0, 11.782, 0.0], [0.0, 0.0, 32.913]], "sites_fractional": [["Ga", 0.018, 0.0044, 0.4382], ["In", 0.2209, 0.2533, 0.4524], ["Ga", 0.0207, 0.5175, 0.4387], ["In", 0.2407, 0.7694, 0.457], ["Ga", 0.4791, 0.9941, 0.4511], ["In", 0.7838, 0.2902, 0.4555], ["Ga", 0.5171, 0.5105, 0.4427], ["In", 0.7059, 0.7331, 0.4508], ["As", 0.1215, 0.3767, 0.3966], ["As", 0.3895, 0.1458, 0.4066], ["As", 0.1255, 0.8699, 0.3971], ["As", 0.3788, 0.6343, 0.4048], ["As", 0.6309, 0.3777, 0.4027], ["As", 0.886, 0.1407, 0.4048], ["As", 0.6047, 0.8789, 0.4037], ["As", 0.8782, 0.6393, 0.4046], ["Ga", 0.9998, 0.2517, 0.3569], ["In", 0.2631, 0.011, 0.3606], ["Ga", 0.9991, 0.7525, 0.3578], ["In", 0.2594, 0.5077, 0.3575], ["Ga", 0.505, 0.2535, 0.3592], ["In", 0.7512, 0.0044, 0.3616], ["Ga", 0.4963, 0.7486, 0.3587], ["In", 0.7573, 0.5074, 0.3577], ["As", 0.1151, 0.125, 0.3132], ["As", 0.385, 0.375, 0.3132], ["As", 0.1151, 0.625, 0.3132], ["As", 0.385, 0.875, 0.3132], ["As", 0.6151, 0.125, 0.3132], ["As", 0.885, 0.375, 0.3132], ["As", 0.6151, 0.625, 0.3132], ["As", 0.885, 0.875, 0.3132], ["Ga", 0.0, 0.0, 0.2685], ["In", 0.25, 0.25, 0.2685], ["Ga", 0.0, 0.5, 0.2685], ["In", 0.25, 0.75, 0.2685], ["Ga", 0.5, 0.0, 0.2685], ["In", 0.75, 0.25, 0.2685], ["Ga", 0.5, 0.5, 0.2685], ["In", 0.75, 0.75, 0.2685], ["As", 0.1151, 0.375, 0.2237], ["As", 0.385, 0.125, 0.2237], ["As", 0.1151, 0.875, 0.2237], ["As", 0.385, 0.625, 0.2237], ["As", 0.6151, 0.375, 0.2237], ["As", 0.885, 0.125, 0.2237], ["As", 0.6151, 0.875, 0.2237], ["As", 0.885, 0.625, 0.2237], ["Ga", 0.0, 0.25, 0.179], ["In", 0.25, 0.0, 0.179], ["Ga", 0.0, 0.75, 0.179], ["In", 0.25, 0.5, 0.179], ["Ga", 0.5, 0.25, 0.179], ["In", 0.75, 0.0, 0.179], ["Ga", 0.5, 0.75, 0.179], ["In", 0.75, 0.5, 0.179], ["As", 0.1151, 0.125, 0.1342], ["As", 0.385, 0.375, 0.1342], ["As", 0.1151, 0.625, 0.1342], ["As", 0.385, 0.875, 0.1342], ["As", 0.6151, 0.125, 0.1342], ["As", 0.885, 0.375, 0.1342], ["As", 0.6151, 0.625, 0.1342], ["As", 0.885, 0.875, 0.1342], ["Ga", 0.0023, 0.996, 0.0897], ["In", 0.2428, 0.2592, 0.0908], ["Ga", 0.004, 0.4969, 0.0872], ["In", 0.2532, 0.7441, 0.0838], ["Ga", 0.4934, 0.0061, 0.0912], ["In", 0.7526, 0.2537, 0.0891], ["Ga", 0.4907, 0.5072, 0.0865], ["In", 0.7396, 0.7614, 0.0874], ["As", 0.1325, 0.3832, 0.0397], ["As", 0.3822, 0.1366, 0.0495], ["As", 0.1194, 0.8842, 0.0412], ["As", 0.3912, 0.631, 0.0348], ["As", 0.621, 0.3868, 0.0463], ["As", 0.8947, 0.1264, 0.0478], ["As", 0.6021, 0.8951, 0.0439], ["As", 0.8811, 0.6286, 0.0474], ["Ga", 0.0432, 0.2133, 0.0042], ["In", 0.2738, 0.0129, 0.9976], ["Ga", 0.9604, 0.7879, 0.0065], ["In", 0.2564, 0.5093, 0.9798], ["Ga", 0.493, 0.2678, 0.0051], ["In", 0.7263, 0.0413, 0.0033], ["Ga", 0.5216, 0.7963, 0.9794], ["In", 0.725, 0.5409, 0.999], ["Sn", 0.2399, 0.0219, 0.5046], ["O", 0.3062, 0.1032, 0.629], ["O", 0.1124, 0.6903, 0.559], ["O", 0.9082, 0.873, 0.7475], ["O", 0.1769, 0.6888, 0.9455], ["O", 0.0014, 0.777, 0.8723], ["Sn", 0.3286, 0.3242, 0.5412], ["O", 0.1853, 0.2617, 0.8932], ["Sn", 0.8428, 0.5737, 0.767], ["O", 0.1537, 0.8677, 0.623], ["O", 0.8394, 0.6269, 0.5745], ["Sn", 0.0549, 0.6211, 0.6859], ["Sn", 0.2952, 0.7959, 0.9265], ["O", 0.9233, 0.6665, 0.6502], ["O", 0.3659, 0.8658, 0.9768], ["O", 0.7047, 0.2439, 0.5721], ["O", 0.2841, 0.189, 0.7093], ["Sn", 0.0937, 0.3638, 0.8601], ["O", 0.5329, 0.0011, 0.7968], ["Sn", 0.1367, 0.8607, 0.5635], ["Sn", 0.6377, 0.8682, 0.782], ["Si", 0.0133, 0.7981, 0.7655], ["Sn", 0.5634, 0.8277, 0.8868], ["Si", 0.966, 0.4071, 0.9438], ["Sn", 0.8578, 0.8794, 0.5167], ["Si", 0.3407, 0.0668, 0.7244], ["O", 0.6418, 0.1067, 0.8877], ["Sn", 0.1225, 0.894, 0.8559], ["O", 0.1346, 0.1154, 0.9724], ["O", 0.951, 0.2216, 0.521], ["O", 0.9595, 0.3863, 0.8951], ["O", 0.3375, 0.9333, 0.4625], ["Sn", 0.5959, 0.2708, 0.8488], ["O", 0.9689, 0.5206, 0.7273], ["O", 0.4216, 0.8643, 0.627], ["Sn", 0.2803, 0.2689, 0.7649], ["O", 0.7383, 0.6178, 0.8143], ["O", 0.9111, 0.915, 0.4624], ["O", 0.8479, 0.4785, 0.9514], ["O", 0.1217, 0.6091, 0.4668], ["O", 0.7815, 0.1188, 0.9525], ["O", 0.5236, 0.7373, 0.5565], ["O", 0.2797, 0.9586, 0.7046], ["Sn", 0.8834, 0.0375, 0.7547], ["O", 0.5728, 0.6328, 0.4729], ["Sn", 0.1985, 0.5581, 0.5196], ["O", 0.5348, 0.306, 0.904], ["Sn", 0.4839, 0.4568, 0.9268], ["O", 0.0852, 0.2833, 0.6577], ["Sn", 0.2497, 0.6117, 0.8402], ["O", 0.7522, 0.3615, 0.8567], ["O", 0.1252, 0.5364, 0.8715], ["O", 0.115, 0.5585, 0.6342], ["O", 0.456, 0.247, 0.7773], ["O", 0.6888, 0.2081, 0.8025], ["O", 0.9896, 0.2427, 0.8312], ["O", 0.5349, 0.579, 0.7641], ["O", 0.661, 0.6746, 0.6497], ["O", 0.1807, 0.9228, 0.9173], ["O", 0.0507, 0.4964, 0.5425], ["O", 0.1808, 0.528, 0.7116], ["O", 0.3077, 0.1793, 0.5031], ["Sn", 0.1847, 0.1027, 0.9118], ["Sn", 0.332, 0.4998, 0.6881], ["Sn", 0.4718, 0.6015, 0.5272], ["O", 0.071, 0.7455, 0.7252], ["O", 0.9307, 0.73, 0.953], ["O", 0.9664, 0.2899, 0.9663], ["Sn", 0.4713, 0.89, 0.5706], ["O", 0.9514, 0.4513, 0.8023], ["Sn", 0.5611, 0.5904, 0.8242], ["O", 0.7664, 0.8694, 0.8191], ["O", 0.3385, 0.0977, 0.9387], ["O", 0.9045, 0.4079, 0.587], ["Sn", 0.0345, 0.6411, 0.9147], ["O", 0.1286, 0.0938, 0.4626], ["O", 0.3058, 0.085, 0.7746], ["O", 0.8512, 0.2857, 0.6764], ["O", 0.5954, 0.5422, 0.8814], ["O", 0.0988, 0.8616, 0.7967], ["Sn", 0.4937, 0.1282, 0.9181], ["O", 0.3129, 0.9275, 0.552], ["O", 0.1252, 0.0442, 0.5533], ["Sn", 0.9627, 0.0898, 0.5583], ["O", 0.7591, 0.6446, 0.7198], ["Sn", 0.2875, 0.9449, 0.6449], ["O", 0.9907, 0.0691, 0.7098], ["O", 0.7607, 0.4229, 0.7571], ["O", 0.6163, 0.2718, 0.7227], ["O", 0.2027, 0.3772, 0.8102], ["O", 0.6484, 0.2194, 0.4932], ["O", 0.9614, 0.9028, 0.5631], ["O", 0.2512, 0.7691, 0.8643], ["Sn", 0.7072, 0.5716, 0.6052], ["O", 0.765, 0.4074, 0.5076], ["O", 0.8824, 0.219, 0.7545], ["O", 0.7488, 0.7636, 0.5092], ["O", 0.9467, 0.4011, 0.4661], ["O", 0.4001, 0.5569, 0.8381], ["O", 0.0426, 0.0489, 0.8784], ["O", 0.2322, 0.3932, 0.4956], ["O", 0.9381, 0.0354, 0.811], ["Sn", 0.1017, 0.4733, 0.7661], ["Sn", 0.7725, 0.8148, 0.9455], ["Sn", 0.5768, 0.6484, 0.7079], ["O", 0.8434, 0.1449, 0.8749], ["O", 0.458, 0.7361, 0.9227], ["Sn", 0.7535, 0.4902, 0.8992], ["O", 0.4921, 0.4431, 0.4947], ["O", 0.5883, 0.8054, 0.7304], ["O", 0.4117, 0.3725, 0.9752], ["Sn", 0.5236, 0.4011, 0.7558], ["O", 0.8049, 0.0366, 0.5323], ["O", 0.2362, 0.0277, 0.8505], ["Sn", 0.6412, 0.0988, 0.5368], ["O", 0.1668, 0.6131, 0.7891], ["O", 0.8814, 0.5983, 0.8818], ["Sn", 0.9982, 0.592, 0.5928], ["O", 0.4177, 0.6394, 0.6861], ["O", 0.9104, 0.1409, 0.6113], ["O", 0.3358, 0.5296, 0.923], ["O", 0.8382, 0.8868, 0.9955], ["O", 0.1468, 0.8695, 0.5014], ["Sn", 0.93, 0.3862, 0.5269], ["O", 0.1135, 0.3104, 0.745], ["O", 0.4839, 0.2725, 0.5543], ["O", 0.5545, 0.1504, 0.9744], ["O", 0.3387, 0.5044, 0.554], ["O", 0.3569, 0.4152, 0.7417], ["O", 0.2129, 0.2912, 0.5814], ["O", 0.8067, 0.9406, 0.9042], ["O", 0.7151, 0.7426, 0.8916], ["O", 0.5896, 0.0036, 0.5818], ["Sn", 0.2401, 0.2517, 0.6388], ["O", 0.4474, 0.1736, 0.856], ["Sn", 0.725, 0.3829, 0.6975], ["O", 0.94, 0.6992, 0.7925], ["Sn", 0.8029, 0.7809, 0.676], ["Si", 0.7688, 0.0726, 0.9076], ["O", 0.3239, 0.6684, 0.5017], ["O", 0.4526, 0.9547, 0.8801], ["O", 0.6089, 0.8965, 0.943], ["Sn", 0.8406, 0.738, 0.8462], ["O", 0.6415, 0.4683, 0.9486], ["O", 0.5797, 0.4726, 0.7], ["Sn", 0.3912, 0.0348, 0.8286], ["Sn", 0.8383, 0.3158, 0.803], ["Si", 0.9541, 0.1161, 0.8492], ["O", 0.5979, 0.5127, 0.5638], ["O", 0.5669, 0.4126, 0.8143], ["O", 0.3471, 0.3779, 0.6499], ["Sn", 0.6149, 0.3586, 0.5323], ["O", 0.4759, 0.0637, 0.7181], ["O", 0.6646, 0.7029, 0.977], ["O", 0.7237, 0.4212, 0.6366], ["O", 0.067, 0.5001, 0.9526], ["O", 0.5481, 0.769, 0.8278], ["Sn", 0.586, 0.1315, 0.7565], ["Sn", 0.8237, 0.2829, 0.614], ["O", 0.7131, 0.0142, 0.7502], ["O", 0.5447, 0.9953, 0.5014], ["Sn", 0.0026, 0.233, 0.7055]]}, "structure_after_r2scan": {"lattice_angstrom": [[11.782, 0.0, 0.0], [0.0, 11.782, 0.0], [0.0, 0.0, 32.913]], "sites_fractional": [["Ga", 0.0167, 0.9973, 0.438], ["In", 0.2187, 0.2411, 0.4536], ["Ga", 0.0188, 0.5084, 0.4401], ["In", 0.2392, 0.7569, 0.4581], ["Ga", 0.4772, 0.9816, 0.4534], ["In", 0.7812, 0.2781, 0.4568], ["Ga", 0.5158, 0.4995, 0.4438], ["In", 0.7048, 0.7193, 0.4515], ["As", 0.1219, 0.3696, 0.3978], ["As", 0.3897, 0.1373, 0.4077], ["As", 0.1273, 0.8636, 0.3976], ["As", 0.3792, 0.6267, 0.4055], ["As", 0.6304, 0.3697, 0.4035], ["As", 0.8852, 0.1345, 0.4048], ["As", 0.6056, 0.8721, 0.4054], ["As", 0.8793, 0.6336, 0.4055], ["Ga", 0.998, 0.2497, 0.3574], ["In", 0.2607, 0.008, 0.3607], ["Ga", 0.9975, 0.7499, 0.3581], ["In", 0.2555, 0.5041, 0.358], ["Ga", 0.5017, 0.2502, 0.3598], ["In", 0.7487, 0.0004, 0.362], ["Ga", 0.4946, 0.7467, 0.3595], ["In", 0.755, 0.5041, 0.3588], ["As", 0.1151, 0.125, 0.3132], ["As", 0.385, 0.375, 0.3132], ["As", 0.1151, 0.625, 0.3132], ["As", 0.385, 0.875, 0.3132], ["As", 0.6151, 0.125, 0.3132], ["As", 0.885, 0.375, 0.3132], ["As", 0.6151, 0.625, 0.3132], ["As", 0.885, 0.875, 0.3132], ["Ga", 0.0, 0.0, 0.2685], ["In", 0.25, 0.25, 0.2685], ["Ga", 0.0, 0.5, 0.2685], ["In", 0.25, 0.75, 0.2685], ["Ga", 0.5, 0.0, 0.2685], ["In", 0.75, 0.25, 0.2685], ["Ga", 0.5, 0.5, 0.2685], ["In", 0.75, 0.75, 0.2685], ["As", 0.1151, 0.375, 0.2237], ["As", 0.385, 0.125, 0.2237], ["As", 0.1151, 0.875, 0.2237], ["As", 0.385, 0.625, 0.2237], ["As", 0.6151, 0.375, 0.2237], ["As", 0.885, 0.125, 0.2237], ["As", 0.6151, 0.875, 0.2237], ["As", 0.885, 0.625, 0.2237], ["Ga", 0.0, 0.25, 0.179], ["In", 0.25, 0.0, 0.179], ["Ga", 0.0, 0.75, 0.179], ["In", 0.25, 0.5, 0.179], ["Ga", 0.5, 0.25, 0.179], ["In", 0.75, 0.0, 0.179], ["Ga", 0.5, 0.75, 0.179], ["In", 0.75, 0.5, 0.179], ["As", 0.1151, 0.125, 0.1342], ["As", 0.385, 0.375, 0.1342], ["As", 0.1151, 0.625, 0.1342], ["As", 0.385, 0.875, 0.1342], ["As", 0.6151, 0.125, 0.1342], ["As", 0.885, 0.375, 0.1342], ["As", 0.6151, 0.625, 0.1342], ["As", 0.885, 0.875, 0.1342], ["Ga", 0.008, 0.9892, 0.0909], ["In", 0.2445, 0.2567, 0.0905], ["Ga", 0.0043, 0.495, 0.0873], ["In", 0.2539, 0.7432, 0.0843], ["Ga", 0.4917, 0.0087, 0.0908], ["In", 0.7508, 0.2527, 0.0897], ["Ga", 0.4903, 0.5095, 0.0872], ["In", 0.7436, 0.755, 0.0876], ["As", 0.131, 0.3788, 0.0388], ["As", 0.3769, 0.1319, 0.0467], ["As", 0.1149, 0.873, 0.0401], ["As", 0.3863, 0.6258, 0.0335], ["As", 0.6111, 0.3812, 0.0473], ["As", 0.904, 0.1271, 0.0522], ["As", 0.605, 0.8929, 0.0457], ["As", 0.8756, 0.6135, 0.0464], ["Ga", 0.0485, 0.2016, 0.0049], ["In", 0.2724, 0.9937, 0.9967], ["Ga", 0.9566, 0.768, 0.0054], ["In", 0.2363, 0.4995, 0.9754], ["Ga", 0.4723, 0.2867, 0.0041], ["In", 0.754, 0.0242, 0.0099], ["Ga", 0.5136, 0.7758, 0.9903], ["In", 0.714, 0.5214, 0.9985], ["Sn", 0.2379, 0.0093, 0.5057], ["O", 0.3041, 0.0821, 0.6316], ["O", 0.1144, 0.6743, 0.562], ["O", 0.8992, 0.8436, 0.7466], ["O", 0.168, 0.6605, 0.9459], ["O", 0.9839, 0.75, 0.8735], ["Sn", 0.3257, 0.3111, 0.542], ["O", 0.1662, 0.2312, 0.8947], ["Sn", 0.8363, 0.5442, 0.7663], ["O", 0.1529, 0.8496, 0.6238], ["O", 0.8416, 0.6072, 0.5769], ["Sn", 0.0513, 0.5975, 0.6885], ["Sn", 0.2889, 0.7718, 0.9249], ["O", 0.9235, 0.6476, 0.6525], ["O", 0.359, 0.8403, 0.975], ["O", 0.7005, 0.2256, 0.5738], ["O", 0.2735, 0.1565, 0.7136], ["Sn", 0.0734, 0.3316, 0.8612], ["O", 0.5254, 0.9715, 0.7999], ["Sn", 0.1367, 0.8458, 0.5643], ["Sn", 0.6279, 0.8392, 0.7828], ["Si", 0.0035, 0.7713, 0.7668], ["Sn", 0.5462, 0.7788, 0.8888], ["Si", 0.9468, 0.379, 0.945], ["Sn", 0.8611, 0.8621, 0.5156], ["Si", 0.3313, 0.0342, 0.7273], ["O", 0.6188, 0.1049, 0.8917], ["Sn", 0.1089, 0.862, 0.8576], ["O", 0.1285, 0.0955, 0.9729], ["O", 0.9464, 0.2073, 0.5225], ["O", 0.9401, 0.3503, 0.8971], ["O", 0.3358, 0.9212, 0.4641], ["Sn", 0.5782, 0.2481, 0.8467], ["O", 0.9661, 0.4948, 0.7287], ["O", 0.4241, 0.8463, 0.6261], ["Sn", 0.2716, 0.2384, 0.7674], ["O", 0.7301, 0.5874, 0.8123], ["O", 0.9118, 0.9053, 0.4621], ["O", 0.8262, 0.4469, 0.9519], ["O", 0.1196, 0.5995, 0.469], ["O", 0.7539, 0.1068, 0.9566], ["O", 0.5236, 0.723, 0.557], ["O", 0.2737, 0.9274, 0.7051], ["Sn", 0.8732, 0.0084, 0.7555], ["O", 0.572, 0.6199, 0.4745], ["Sn", 0.1984, 0.5454, 0.5206], ["O", 0.4984, 0.3107, 0.8963], ["Sn", 0.4638, 0.4721, 0.9191], ["O", 0.0781, 0.2531, 0.659], ["Sn", 0.2454, 0.5642, 0.8507], ["O", 0.7356, 0.335, 0.8569], ["O", 0.0973, 0.5031, 0.8722], ["O", 0.1137, 0.5354, 0.637], ["O", 0.4485, 0.2193, 0.7792], ["O", 0.6778, 0.1781, 0.8036], ["O", 0.9717, 0.2102, 0.8325], ["O", 0.523, 0.5496, 0.7601], ["O", 0.6569, 0.6505, 0.6495], ["O", 0.1649, 0.8925, 0.9189], ["O", 0.0523, 0.4799, 0.5446], ["O", 0.1776, 0.508, 0.7151], ["O", 0.3073, 0.1662, 0.5046], ["Sn", 0.1683, 0.0715, 0.9119], ["Sn", 0.3226, 0.4746, 0.6885], ["Sn", 0.471, 0.5872, 0.5281], ["O", 0.0709, 0.719, 0.7286], ["O", 0.9166, 0.7067, 0.9529], ["O", 0.9508, 0.2676, 0.9709], ["Sn", 0.4724, 0.8775, 0.5692], ["O", 0.9415, 0.4193, 0.8033], ["Sn", 0.552, 0.5637, 0.8191], ["O", 0.7598, 0.8356, 0.8181], ["O", 0.3278, 0.0677, 0.9355], ["O", 0.9071, 0.3878, 0.5886], ["Sn", 0.0176, 0.6146, 0.9152], ["O", 0.1258, 0.0836, 0.4649], ["O", 0.3005, 0.0495, 0.7776], ["O", 0.846, 0.2553, 0.6767], ["O", 0.5885, 0.5295, 0.8769], ["O", 0.0812, 0.8411, 0.7985], ["Sn", 0.4679, 0.1484, 0.9193], ["O", 0.3117, 0.9148, 0.5532], ["O", 0.1245, 0.0305, 0.5548], ["Sn", 0.9613, 0.0719, 0.5578], ["O", 0.7542, 0.6166, 0.7192], ["Sn", 0.2895, 0.9218, 0.6454], ["O", 0.9872, 0.0405, 0.7127], ["O", 0.7557, 0.3934, 0.7559], ["O", 0.6084, 0.2398, 0.723], ["O", 0.1927, 0.3382, 0.813], ["O", 0.6451, 0.2019, 0.4946], ["O", 0.962, 0.8852, 0.5628], ["O", 0.2296, 0.7312, 0.8665], ["Sn", 0.708, 0.5484, 0.6055], ["O", 0.7625, 0.3906, 0.5105], ["O", 0.8721, 0.19, 0.7549], ["O", 0.7562, 0.7419, 0.5099], ["O", 0.9434, 0.3932, 0.4677], ["O", 0.3953, 0.5248, 0.8342], ["O", 0.024, 0.0166, 0.8791], ["O", 0.2298, 0.3811, 0.4968], ["O", 0.9071, 0.0079, 0.8135], ["Sn", 0.0972, 0.447, 0.7691], ["Sn", 0.7554, 0.7958, 0.9472], ["Sn", 0.5724, 0.6199, 0.7059], ["O", 0.8271, 0.1228, 0.8793], ["O", 0.4376, 0.6736, 0.9187], ["Sn", 0.7369, 0.4634, 0.8989], ["O", 0.4909, 0.4291, 0.4956], ["O", 0.5833, 0.7749, 0.7307], ["O", 0.3939, 0.3927, 0.9716], ["Sn", 0.5137, 0.3705, 0.7532], ["O", 0.804, 0.0175, 0.5323], ["O", 0.2211, 0.9972, 0.8522], ["Sn", 0.6429, 0.0814, 0.5385], ["O", 0.167, 0.5743, 0.7969], ["O", 0.8667, 0.5666, 0.8818], ["Sn", 0.001, 0.5741, 0.5945], ["O", 0.4138, 0.6096, 0.6836], ["O", 0.9082, 0.1188, 0.6111], ["O", 0.2986, 0.495, 0.9089], ["O", 0.8381, 0.8701, 0.9942], ["O", 0.1454, 0.8551, 0.5027], ["Sn", 0.9296, 0.3724, 0.5278], ["O", 0.1056, 0.2858, 0.7459], ["O", 0.4793, 0.2607, 0.557], ["O", 0.5298, 0.175, 0.9725], ["O", 0.3372, 0.4907, 0.5556], ["O", 0.3474, 0.3828, 0.7411], ["O", 0.2079, 0.2736, 0.5815], ["O", 0.7739, 0.9273, 0.9081], ["O", 0.7087, 0.7176, 0.8933], ["O", 0.5903, 0.9888, 0.5841], ["Sn", 0.2315, 0.228, 0.638], ["O", 0.4309, 0.1413, 0.8565], ["Sn", 0.718, 0.3497, 0.6973], ["O", 0.9325, 0.6695, 0.7928], ["Sn", 0.7971, 0.7577, 0.6773], ["Si", 0.7429, 0.0604, 0.9116], ["O", 0.3238, 0.6559, 0.5034], ["O", 0.4191, 0.8877, 0.8785], ["O", 0.5829, 0.8531, 0.9438], ["Sn", 0.8286, 0.7051, 0.8462], ["O", 0.6179, 0.4619, 0.946], ["O", 0.5748, 0.4409, 0.6984], ["Sn", 0.3798, 0.9949, 0.8323], ["Sn", 0.8255, 0.2865, 0.8034], ["Si", 0.9319, 0.0855, 0.8518], ["O", 0.5958, 0.495, 0.5651], ["O", 0.5651, 0.3869, 0.8101], ["O", 0.3393, 0.3502, 0.6518], ["Sn", 0.6105, 0.3409, 0.533], ["O", 0.4667, 0.0321, 0.7202], ["O", 0.6599, 0.686, 0.9831], ["O", 0.7261, 0.3995, 0.6375], ["O", 0.0447, 0.4759, 0.9531], ["O", 0.5424, 0.7374, 0.8268], ["Sn", 0.5761, 0.1007, 0.7581], ["Sn", 0.8244, 0.2618, 0.6139], ["O", 0.7032, 0.9847, 0.7507], ["O", 0.5389, 0.978, 0.5052], ["Sn", 0.9961, 0.2044, 0.7072]]}, "definitions": "The barrier for holes is the channel's valence edge less the insulator's, and that for electrons is the insulator's conduction edge less the channel's. By our own rule, the glass's valence edge passes over one filled level for every 20 anions, which in oxides usually puts it 0.2 to 0.7 eV under the highest, and with nitrogen can put it further. Its conduction edge passes over up to as many empty levels that are spread over fewer than ten atoms.", "notes_on_the_results": {"why_null": "Most of this design's stacks have no gap, so charge can cross their interfaces and pin the line-up. The mean barriers are left null, as are those of each stack with no gap."}, "run_times": ["r²SCAN and HSE06 on the channel's crystal in our DFT code (8 atoms): 279 s on 16 vCPUs (AMD EPYC).", "melt, quench and vibrations of the glass with PET-MAD, 6 runs (111 atoms): 1,186 to 2,713 s each on 4 vCPUs (AMD EPYC, Intel Xeon).", "r²SCAN relaxation of the glass in our DFT code, 6 runs (111 atoms): 157 to 743 s each on 16 vCPUs (AMD EPYC, Intel Xeon).", "levels of the glass in our DFT code, once with HSE06 and twice with dielectric-dependent PBE0, 6 runs (111 atoms): 330 to 728 s each on 16 vCPUs (AMD EPYC, Intel Xeon).", "melt and quench of the insulator on the channel with PET-MAD, 10 runs (250 atoms): 795 to 1,594 s each on 16 vCPUs (AMD EPYC, Intel Xeon).", "r²SCAN relaxation of the stack in our DFT code, 10 runs (250 atoms): 312 to 698 s each on 16 vCPUs (AMD EPYC, Intel Xeon)."]}